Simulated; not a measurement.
{"formula": "Mn2Zr3S8", "space_group": "C2/m", "property": "relaxed structure and formation energy", "method": {"name": "r²SCAN", "program": "dft", "known_error": "On compounds other than oxides and halides in our tests, it missed measured formation enthalpies by 0.06 eV per atom and volumes by 1.6% on average. Its competing phases and elements may have used any of our builds. Put on one zero, their energies agreed within 0.13 meV per atom in nine of ten, but about one magnetic run in fifty ended in another state."}, "notes": ["A learned potential took the relaxation's first steps, and DFT finished it. No distortion of lower symmetry was looked for, except any that an order of spins or orbitals brings, so the crystal may be unstable against one.", "The hull is built from a list of measured and predicted phases of these elements, in the same method. Most of those were relaxed by a learned potential and then loosely by DFT, which in a few left the potential's cell as it was.", "In our tests the cohesive energies of 22 transition metals missed by 0.4 eV per atom on average, and a compound carries its elements' errors in proportion.", "A label such as Zr1 counts that element's sites, in the structure's order.", "The formation energy is relative to antiferromagnetic δ-Mn (lower in r²SCAN than its usual form), ω-Zr (lower in r²SCAN than its usual form) and orthorhombic S₈.", "Our list of phases has no other structure of this formula, so none was compared.", "Its gap is called direct or indirect in the zone of the magnetic cell, which is twice as large as the crystal's primitive cell and folds its bands.", "r²SCAN can choose the wrong magnetic order, or give one to a crystal that really has none."], "caution": "Some of these results are doubtful; see the notes after them.", "structure": {"cell": {"a": 11.996, "b": 7.337, "c": 6.456, "beta": 95.66}, "sites": [["Mn", "4i", 0.2818, 0, 0.9399], ["Zr", "2a", 0, 0, 0], ["Zr", "4h", 0, 0.2543, 0.5], ["S", "4i", 0.1185, 0, 0.3486], ["S", "4i", 0.3807, 0, 0.6309], ["S", "8j", 0.1278, 0.239, 0.851]], "relaxed_in": "r²SCAN", "before_relaxation": {"source": "a calculated one from the Alexandria database", "space_group": "C2/m", "cell": {"a": 11.995, "b": 7.314, "c": 6.458, "beta": 95.72}, "sites": [["Mn", "4i", 0.2793, 0, 0.9383], ["Zr", "2a", 0, 0, 0], ["Zr", "4h", 0, 0.2534, 0.5], ["S", "4i", 0.1201, 0, 0.3496], ["S", "4i", 0.3804, 0, 0.6359], ["S", "8j", 0.1296, 0.2406, 0.8524]]}}, "values": {"formation_energy_eV_per_atom": -1.549, "energy_above_hull_meV_per_atom": 37, "cohesive_energy_eV_per_atom": 5.18, "band_gap_eV": 0.64, "gap_is_direct": false, "least_direct_gap_eV": 0.66, "density_g_per_cm3": 3.76, "volume_Å3_per_atom": 21.75, "magnetic_order": "antiferromagnetic", "kind_of_order_is_decided_in_this_method": true, "net_moment_μB_per_formula_unit": 0.0, "dimensions_of_bonding": 3, "is_polar": false, "nearest_neighbours_Å": {"Mn–S": 2.42, "Zr–S": 2.5}, "neighbours": {"Mn": "5 S (1 at 2.42, 2 at 2.53 and 2 at 2.57 Å) [MnS₅ square pyramid]", "Zr1": "6 S (2 at 2.54 and 4 at 2.58 Å) [ZrS₆ octahedron, angles 86 to 94°]", "Zr2": "6 S (2 at 2.50, 2 at 2.59 and 2 at 2.61 Å) [ZrS₆ octahedron, angles 86 to 93°]", "S1": "3 Zr (1 at 2.54 and 2 at 2.59 Å)", "S2": "1 Mn at 2.42 Å and 2 Zr at 2.50 Å", "S3": "2 Mn at 2.53 and 2.57 Å and 2 Zr at 2.58 and 2.61 Å"}, "shortest_distances_of_other_pairs_Å": {"Mn–Zr": 3.44, "Zr–Zr": 3.61, "Mn–Mn": 3.84}, "lowest_mixture_of_other_formulas": [{"formula": "ZrS2", "space_group": "P-3m1", "share_of_atoms": 0.692, "formation_energy_eV_per_atom": -1.793, "structure_is_from": "the Materials Project"}, {"formula": "MnS", "space_group": "F-43m", "share_of_atoms": 0.308, "formation_energy_eV_per_atom": -1.12, "structure_is_from": "the Materials Project"}], "energy_above_that_mixture_meV_per_atom": 37}, "notes_on_the_results": {"notes": ["Through its 5 S, Mn shares edges with 2 Mn and 1 Zr, and corners with 8 Zr. Through its 6 S, Zr1 shares edges with 2 Mn and 4 Zr, and corners with 4 Mn. Through its 6 S, Zr2 shares edges with 4 Zr, and corners with 6 Mn.", "The MnS in the mixture lies 45 meV per atom below its usual form, which is in space group Fm-3m (COD 9008675).", "Without a U, the gap in r²SCAN of a compound with moments on an open d shell can be several times too narrow."]}, "run_times": {"relaxation_and_ground_state": ["The learned potential PET-OMat, first guess at the structure, which DFT may not use (13 atoms): 11 s on 4 vCPUs (AMD EPYC).", "r²SCAN single point, 6 runs (13 atoms, spin-polarised): from 19 s (48 k-points) to 29 s (48 k-points, light settings) on 4 vCPUs (Intel Xeon), summing to 2.4 min.", "r²SCAN single point, 13 runs (spin-polarised): from 5 s (26 atoms, 24 k-points, light settings) to 39 s (26 atoms, 32 k-points, light settings) on 16 vCPUs, summing to 4.0 min.", "r²SCAN relaxation (13 atoms, 72 k-points, spin-polarised, 6 steps): 17 s on 16 vCPUs (Intel Xeon).", "r²SCAN single point with band energies, 4 runs (26 atoms, 72 k-points, spin-polarised): from 43 s (bands at 10 k-points) to 2.2 min (bands at 89 k-points) on 16 vCPUs (Intel Xeon), summing to 5.1 min.", "Together these used 2.7 vCPU-hours."]}}